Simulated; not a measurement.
{"formula": "CdSnAs2", "space_group": "I-42d", "property": "core-level shift in X-ray photoemission", "of": {"line": "Cd 3d", "reference": "cadmium, in space group 194"}, "method": {"name": "r²SCAN without spin–orbit coupling, with a core electron taken out of one atom in a supercell of 64 atoms, and the valence electrons relaxed (ΔSCF). Our own script subtracts the reference crystal's result", "program": "VASP 6.6.1", "known_error": "In our tests on 43 lines of metals it missed the measured shifts by 0.3 eV on average, and Pd's and Pt's in intermetallics were about 0.6 too high."}, "notes": ["A positive shift is a higher binding energy than the reference's. The initial-state part is from the level's depth in the ground state, and the screening part is positive where the hole is screened less well than in the reference. Satellites, vibrations and surfaces are left out.", "The level's depth is from the crystal's own cell, and the screening part from two runs of the supercell with the same settings, with the hole and without. There the hole's atom is a species of its own, and the others may have softer PAW files.", "The reference was calculated at its measured structure."], "caution": "Some of these results are doubtful; see the notes after them.", "values": {"binding_energy_from_the_fermi_level_eV": 404.5, "binding_energy_shift_eV": -0.7, "initial_state_part_eV": -1.1, "screening_part_eV": 0.4, "counted_from": "the Fermi level", "reference_counted_from": "the Fermi level"}, "structure": {"cell": {"a": 6.116, "c": 11.964}, "sites": [["Cd", "4a", 0, 0, 0], ["Sn", "4b", 0, 0, 0.5], ["As", "8d", 0.2541, 0.25, 0.125]], "relaxed_in": "r²SCAN+rVV10", "starting_structure": "a calculated one from the Materials Project"}, "ground_state": {"method": "r²SCAN+rVV10", "program": "our DFT code", "energy_above_hull_meV_per_atom": 0, "magnetic_order": "none"}, "notes_on_the_results": {"notes": ["The crystal has too few states at the Fermi level to take the hole's electron, so the supercell is left charged, with no correction for that. The energies may be too low by 0.1 to 0.3 eV.", "The remaining notes are on the crystal's structure and ground state.", "The ground state's bands, in r²SCAN+rVV10, touch or overlap only slightly, and that functional can close a real gap."]}, "run_times": {"this_property": ["VASP, r²SCAN ground state with its core levels, 2 runs: 35 s (2 atoms, 5,808 k-points) and 89 s (8 atoms, 432 k-points) on 16 vCPUs (AMD EPYC).", "VASP, r²SCAN ΔSCF core-level binding energy from a ground state and a core-hole run, 3 runs: from 3.3 min (36 atoms, 48 k-points) to 9.2 min (64 atoms, 16 k-points) on 16 vCPUs (AMD EPYC), summing to 20 min.", "Together these used 5.8 vCPU-hours.", "Its runs, timed or not, include those on its reference."]}}